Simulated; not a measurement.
{"formula": "YUPt6", "space_group": "P4/mmm", "property": "relaxed structure and formation energy", "method": {"name": "r²SCAN", "program": "dft", "known_error": "On compounds of Pa to Cm in our tests, with or without rVV10, it missed over 50 measured formation enthalpies by 0.07 to 0.08 eV per atom and 147 volumes by 2.2% on average. Its competing phases and elements may have used any of our builds. Put on one zero, their energies agreed within 0.13 meV per atom in nine of ten, but about one magnetic run in fifty ended in another state."}, "notes": ["A learned potential took the relaxation's first steps, and DFT finished it. No distortion of lower symmetry was looked for, except any that an order of spins or orbitals brings, so the crystal may be unstable against one.", "The values with spin–orbit coupling rest on a further run, with no atom moved and the spins started along c. All the others leave it out. With Pa to Cm we haven't tested the coupling's effect on the formation energy against measurement, and it can differ much between functionals and between programs.", "The hull is built from a list of measured and predicted phases of these elements, in the same method. Most of those were relaxed by a learned potential and then loosely by DFT, which in a few left the potential's cell as it was.", "In our tests the cohesive energies of 22 transition metals missed by 0.4 eV per atom on average, and a compound carries its elements' errors in proportion.", "In our tests the cohesive energies of Th to Cm missed by up to 1 eV per atom.", "The states at the Fermi level are averaged over about 0.1 eV.", "A label such as Pt1 counts that element's sites, in the structure's order.", "The formation energy is relative to hcp Y (ferromagnetic in r²SCAN, unlike the real metal; the moments lower that metal by about 40 meV per Y atom), α-U and fcc Pt.", "Our list of phases has no other structure of this formula, so none was compared.", "A partly filled 5f shell has several states in r²SCAN, and a calculation can end in one that is up to 0.1 eV per atom above the lowest, with another gap and another ranking of the magnetic orders. In our tests, r²SCAN's volumes for metals with moments on uranium ran from 4% too small to 7% too large.", "The moments on uranium are the spins alone, without the orbital moment, which opposes the spin and is usually as large or larger. The real moments on uranium, and their order, may be quite different, and in many such metals they vanish.", "Uranium has no stable isotope, so this crystal is radioactive.", "DFT can miss strong correlation in the 5f bands of uranium, so the real states at the Fermi level may be quite different.", "r²SCAN can give a metal moments that are too large, or that the real one lacks, and can choose the wrong order."], "caution": "Some of these results are doubtful; see the notes after them.", "structure": {"cell": {"a": 4.121, "c": 8.234}, "sites": [["Y", "1a", 0, 0, 0], ["U", "1b", 0, 0, 0.5], ["Pt", "1c", 0.5, 0.5, 0], ["Pt", "1d", 0.5, 0.5, 0.5], ["Pt", "4i", 0, 0.5, 0.2522]], "relaxed_in": "r²SCAN", "before_relaxation": {"source": "a calculated one from the Alexandria database", "space_group": "P4/mmm", "cell": {"a": 4.142, "c": 8.269}, "sites": [["Y", "1a", 0, 0, 0], ["U", "1b", 0, 0, 0.5], ["Pt", "1c", 0.5, 0.5, 0], ["Pt", "1d", 0.5, 0.5, 0.5], ["Pt", "4i", 0, 0.5, 0.2548]]}}, "values": {"formation_energy_eV_per_atom": -0.992, "energy_above_hull_meV_per_atom": 0, "cohesive_energy_eV_per_atom": 6.45, "band_gap_eV": 0.0, "states_at_fermi_level_per_eV_per_atom": 0.62, "unenhanced_sommerfeld_coefficient_mJ_per_K2_per_mol_of_atoms": 1.46, "density_g_per_cm3": 17.78, "volume_Å3_per_atom": 17.48, "magnetic_order": "ferromagnetic", "kind_of_order_is_decided_in_this_method": false, "net_moment_μB_per_formula_unit": 1.6, "formation_energy_with_spin_orbit_eV_per_atom": -0.97, "band_gap_with_spin_orbit_eV": 0.0, "states_at_fermi_level_with_spin_orbit_per_eV_per_atom": 0.61, "dimensions_of_bonding": 3, "is_polar": false, "nearest_neighbours_Å": {"Pt–Pt": 2.9, "U–Pt": 2.9, "Y–Pt": 2.91}, "neighbours": {"Y": "12 Pt (4 at 2.91 and 8 at 2.93 Å) [cuboctahedron]", "U": "12 Pt (8 at 2.90 and 4 at 2.91 Å) [cuboctahedron]", "Pt1": "4 Y at 2.91 Å and 8 Pt at 2.93 Å [cuboctahedron]", "Pt2": "8 Pt at 2.90 Å and 4 U at 2.91 Å [cuboctahedron]", "Pt3": "2 U at 2.90 Å, 8 Pt (2 at 2.90, 4 at 2.91 and 2 at 2.93 Å) and 2 Y at 2.93 Å [cuboctahedron]"}, "lowest_mixture_of_other_formulas": [{"formula": "Y2UPt9", "space_group": "P4/mmm", "share_of_atoms": 0.5, "formation_energy_eV_per_atom": -1.012, "structure_is_from": "Alexandria"}, {"formula": "YU2Pt9", "space_group": "P4/mmm", "share_of_atoms": 0.5, "formation_energy_eV_per_atom": -0.956, "structure_is_from": "Alexandria"}], "energy_above_that_mixture_meV_per_atom": -8}, "notes_on_the_results": {"notes": ["The relaxed crystal is itself among the listed phases, one from Alexandria.", "The magnetic order is undecided, since the states that were compared may fill their orbitals differently."]}, "run_times": {"relaxation_and_ground_state": ["The learned potential PET-OMat, first guess at the structure, which DFT may not use (8 atoms): 8 s on 4 vCPUs (AMD EPYC).", "r²SCAN single point, 9 runs: from 5 s (8 atoms, 64 k-points, spin-polarised) to 39 s (16 atoms, 108 k-points, spin-polarised, light settings) on 4 vCPUs, summing to 3.5 min.", "r²SCAN single point, 3 runs (16 atoms, spin-polarised): from 16 s (108 k-points, light settings) to 57 s (288 k-points) on 16 vCPUs (Intel Xeon), summing to 1.7 min.", "r²SCAN relaxation (8 atoms, 294 k-points, spin-polarised, 6 steps): 3.9 min on 4 vCPUs (Intel Xeon Platinum 8488C).", "r²SCAN relaxation, 3 runs (16 atoms, spin-polarised): from 4.2 min (168 k-points, 6 steps) to 14 min (168 k-points, 4 steps) on 16 vCPUs (Intel Xeon), summing to 23 min.", "r²SCAN single point (16 atoms, 288 k-points, spin-polarised): 4.9 min on 16 vCPUs (Intel Xeon).", "r²SCAN single point (16 atoms, 288 k-points, spin-polarised): 4.2 min on 32 vCPUs (Intel Xeon).", "r²SCAN single point with band energies (8 atoms, 576 k-points, bands at 160 k-points, spin-polarised): 70 s on 4 vCPUs (Intel Xeon Platinum 8488C).", "r²SCAN single point with density of states (8 atoms, 128 k-points, 1,024-point k-mesh for the density of states, spin-polarised): 12 s on 4 vCPUs (AMD EPYC 9R05).", "r²SCAN+SOC single point with density of states (8 atoms, 128 k-points, 1,024-point k-mesh for the density of states): 91 s on 4 vCPUs (Intel Xeon 6975P-C).", "Together these used 11 vCPU-hours."]}}